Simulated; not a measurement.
{"material": "Fm-3m Pt(111) on Fddd TiGe₂(111)", "family": "joints between two conductors", "design": {"substrate": "TiGe2", "film": "Pt", "fit": 1}, "method": "One abrupt interface between two stoichiometric slabs in vacuum, at 0 K, with the film strained to the substrate. Indices are on the axes of each space group's standard setting. Each crystal was relaxed beforehand in r²SCAN+rVV10 in VASP. The learned potential PET-MAD ranked its faces and endings, and with D3 chose the arrangement, and but for magnetic metals and some other magnets set the film's thinning and inner displacements and each slab's far face, which DFT holds as they are. r²SCAN+rVV10 in our DFT code (PAW, 480 eV, dipole correction) relaxed up to 6 Å on each side of the interface, and the same atoms of each slab alone, for up to three pairs of endings. The values are those of the pair with the highest work of separation less the cost of its two cuts, which is the potential's less what the bare slabs gain in DFT.", "check_against_measurements": {"summary": "The works were compared with published values for 30 pairs. The 6 pairs of solid elements, whose values rest on estimated surface energies, were 0.27 J/m² off (root mean square), but the 24 of a metal on a carbide, nitride or boride, mostly measured as liquid drops and then raised by 28% (the median by which the solid metals' calculated surface energies exceed their liquids' measured surface tensions), were 1.3 J/m² too high on average, and their differences hardly beat predicting none (1.15 against 1.26 J/m²). The work functions of 41 faces, nearly all of elements, were 0.31 eV off, and 0.11 eV too low on average. Works between other compounds, and the distance, are unchecked. About a fifth of the library was added after this comparison: most of its magnets, ordered alloys and semimetals, every crystal of over 24 atoms, and those with Pr, Nd or a noble gas.", "properties": {"work of separation": {"bar": "missed, with an error in a change of 1.18 J/m², against a bar of 0.45 and 1.44 for predicting no change", "least_change_taken_as_resolved": "1.45 J/m²"}, "contact potential": {"bar": "missed, with an error in a change of 0.41 eV, against a bar of 0.30 and 0.82 for predicting no change", "least_change_taken_as_resolved": "0.45 eV"}}}, "warnings": ["Nothing tests how far the two crystals would react in time, or whether this interface could be grown. Other faces, endings or oxygen contents can give very different values."], "substrate": {"formula": "TiGe2", "space_group": "Fddd", "lattice_lengths_A": [5.016, 8.589, 8.74], "face": "(111)", "cells_in_the_ending": 1, "outer_planes_before_relaxing": "Ge, Ge at 1.0 Å, Ti at 1.3 Å, Ti at 2.3 Å", "on_the_relaxed_bare_face": "each element's outermost atom lies at a depth of 0.0 Å for Ge and 1.1 Å for Ti", "bare_work_function_eV": 4.45}, "film": {"formula": "Pt", "space_group": "Fm-3m", "lattice_lengths_A": [3.935, 3.935, 3.935], "face": "(111)", "cells_in_the_ending": 1, "outer_planes_before_relaxing": "Pt, Pt at 2.3 Å", "note": "The lattice lengths are the unstrained crystal's, and the bare levels the strained film's.", "bare_work_function_eV": 5.79}, "fit": "7 cells of Pt(111) on 2 of TiGe₂(111), with [1-21] along [1-10], in 48.5 Å² and 78 atoms; the film is strained by +3.2% and +0.1% in the plane and −2.0% along its normal", "values": {"work_of_separation_J_per_m2": 3.6, "shortest_distance_across_A": 2.31, "contact_potential_eV": 1.34}, "standard_errors": {}, "definitions": {"work_of_separation_J_per_m2": "The energy to part the interface into two relaxed slabs, with the film still strained.", "shortest_distance_across_A": "The shortest distance between an atom of the substrate and one of the film.", "contact_potential_eV": "The film's work function less the substrate's, on the bare faces that join."}, "search": ["the learned potential PET-MAD, with D3's dispersion, relaxed 32 placings, and has a work of separation of 3.64 J/m² for this one", "TiGe₂ ends, before relaxing and in one cell of its face, in Ge, Ge at 1.0 Å, Ti at 1.3 Å, Ti at 2.3 Å"], "other_endings": [], "bonding": "shortest distance across 2.31 Å (Pt–Ge, the film's atom first); contacts within 1.17 times their covalent radii and 0.7 Å of both atoms' shortest: Pt–Ge 28.9 per nm² at 2.31–2.81 Å, Pt–Ti 10.3 per nm² at 2.74–3.10 Å", "structure": {"cell_A": [[4.973, 0.0, 0.0], [-2.444, 9.754, 0.0], [0.0, 0.0, 38.4]], "symbols": "Ge Ge Ti Ti Ge Ge Ge Ge Ti Ti Ge Ge Ge Ge Ti Ti Ge Ge Ge Ge Ti Ti Ge Ge Ge Ge Ti Ti Ge Ge Ge Ge Ti Ti Ge Ge Pt Pt Pt Pt Pt Pt Pt Pt Pt Pt Pt Pt Pt Pt Pt Pt Pt Pt Pt Pt Pt Pt Pt Pt Pt Pt Pt Pt Pt Pt Pt Pt Pt Pt Pt Pt Pt Pt Pt Pt Pt Pt", "substrate_atoms": 36, "positions_from_the_learned_potential_A": [[1.3, 2.63, 7.45], [2.73, 0.47, 8.09], [3.84, 2.83, 8.51], [1.39, 4.83, 9.4], [1.39, 2.21, 9.9], [3.84, 4.21, 10.7], [3.87, 1.59, 11.05], [1.35, 3.56, 12.07], [1.34, 0.95, 12.35], [3.81, 2.9, 13.31], [3.76, 0.3, 13.66], [1.27, 2.2, 14.59], [2.56, 4.49, 15.0], [3.68, 1.68, 15.87], [0.04, 3.86, 16.1], [1.39, 0.9, 17.18], [2.14, 3.25, 17.66], [4.05, 0.59, 18.2], [2.56, 7.51, 7.45], [-0.98, 5.35, 8.09], [0.14, 7.7, 8.51], [-2.32, 9.71, 9.4], [2.65, 7.08, 9.9], [0.13, 9.08, 10.7], [0.16, 6.47, 11.05], [2.62, 8.44, 12.07], [2.61, 5.82, 12.35], [0.1, 7.77, 13.33], [0.04, 5.2, 13.64], [2.52, 7.08, 14.62], [-1.18, 9.35, 14.94], [0.07, 6.47, 15.92], [1.3, 8.73, 16.19], [2.33, 5.85, 17.28], [-1.16, 8.06, 17.55], [-0.38, 4.85, 18.34], [-1.16, 5.63, 30.95], [-0.32, 4.23, 28.71], [3.02, 7.01, 26.51], [-1.08, 5.6, 24.34], [-0.25, 4.19, 21.96], [2.81, 4.19, 19.83], [-1.15, 8.41, 30.95], [-0.31, 7.02, 28.71], [0.5, 0.04, 26.51], [-1.12, 8.41, 24.31], [-0.31, 7.05, 22.12], [-1.7, 6.88, 19.64], [1.33, 7.02, 30.95], [2.17, 5.62, 28.71], [0.54, 8.4, 26.51], [1.39, 7.02, 24.32], [2.33, 5.6, 22.17], [0.81, 5.88, 20.03], [1.31, 1.45, 30.95], [2.14, 0.05, 28.71], [0.51, 2.83, 26.51], [1.32, 1.43, 24.31], [2.19, 0.03, 22.06], [-1.82, 9.55, 19.86], [3.79, 0.05, 30.95], [2.18, 8.41, 28.71], [2.99, 1.44, 26.51], [3.82, 0.06, 24.28], [2.14, 8.36, 22.02], [0.68, 8.43, 19.39], [1.32, 4.23, 30.95], [2.16, 2.83, 28.71], [0.52, 5.62, 26.51], [1.36, 4.21, 24.32], [2.12, 2.81, 22.1], [0.16, 2.62, 19.34], [3.8, 2.84, 30.95], [-0.34, 1.44, 28.71], [3.0, 4.22, 26.51], [3.85, 2.82, 24.25], [-0.34, 1.43, 21.92], [2.61, 1.53, 19.78]], "relaxed_positions_A": [[1.3, 2.63, 7.45], [2.73, 0.47, 8.09], [3.84, 2.83, 8.51], [1.39, 4.83, 9.4], [1.39, 2.21, 9.9], [3.84, 4.21, 10.7], [3.87, 1.59, 11.05], [1.35, 3.56, 12.07], [1.34, 0.95, 12.35], [3.81, 2.91, 13.32], [3.78, 0.32, 13.7], [1.29, 2.2, 14.6], [2.55, 4.51, 15.02], [3.7, 1.68, 15.91], [0.04, 3.87, 16.08], [1.35, 0.91, 17.22], [2.07, 3.27, 17.77], [3.99, 0.56, 18.24], [2.56, 7.51, 7.45], [-0.98, 5.35, 8.09], [0.14, 7.7, 8.51], [-2.32, 9.71, 9.4], [2.65, 7.08, 9.9], [0.13, 9.08, 10.7], [0.16, 6.47, 11.05], [2.62, 8.44, 12.07], [2.61, 5.82, 12.35], [0.1, 7.77, 13.34], [0.05, 5.2, 13.66], [2.53, 7.1, 14.62], [-1.18, 9.36, 14.96], [0.06, 6.48, 15.97], [1.31, 8.74, 16.21], [2.36, 5.87, 17.31], [-1.13, 8.11, 17.61], [-0.34, 4.82, 18.33], [-1.13, 5.63, 30.95], [-0.29, 4.23, 28.7], [3.05, 7.01, 26.5], [-1.04, 5.61, 24.34], [-0.25, 4.18, 22.0], [2.86, 4.22, 19.88], [-1.11, 8.42, 30.95], [-0.28, 7.02, 28.7], [0.53, 0.05, 26.5], [-1.09, 8.42, 24.32], [-0.24, 7.07, 22.14], [-1.68, 6.88, 19.68], [1.37, 7.02, 30.95], [2.2, 5.62, 28.7], [0.57, 8.41, 26.5], [1.42, 7.02, 24.34], [2.35, 5.63, 22.19], [0.81, 5.82, 20.06], [1.34, 1.45, 30.95], [2.18, 0.05, 28.7], [0.54, 2.83, 26.5], [1.32, 1.44, 24.3], [2.19, 0.04, 22.08], [-1.8, 9.54, 19.85], [3.82, 0.06, 30.95], [2.21, 8.41, 28.7], [3.02, 1.44, 26.5], [3.84, 0.06, 24.28], [2.21, 8.37, 22.07], [0.73, 8.39, 19.49], [1.35, 4.24, 30.95], [2.19, 2.84, 28.7], [0.56, 5.62, 26.5], [1.38, 4.23, 24.32], [2.13, 2.83, 22.13], [0.1, 2.58, 19.42], [3.83, 2.84, 30.95], [-0.3, 1.44, 28.7], [3.04, 4.23, 26.5], [3.86, 2.83, 24.26], [-0.35, 1.42, 21.95], [2.56, 1.55, 19.81]], "largest_force_eV_per_A": 0.032}, "run_times": ["structure search with the learned potential PET-MAD and D3 (78 atoms): 79 s on 16 vCPUs (Intel Xeon).", "r²SCAN+rVV10 relaxation of a slab in our DFT code, 3 runs (36 to 78 atoms): 46 to 212 s each on 16 vCPUs (AMD EPYC, Intel Xeon).", "r²SCAN+rVV10 single point of a slab in our DFT code, 3 runs (36 to 78 atoms): 41 to 227 s each on 16 vCPUs (AMD EPYC)."]}